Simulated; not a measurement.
{"formula": "BaAgCuS2", "space_group": "Cmme", "property": "orbital make-up of the electronic states", "method": {"name": "r²SCAN, with Löwdin's projections of the states", "program": "our DFT code", "known_error": "In our tests on 61 crystals, our DFT code and VASP agreed within 0.05 eV on a centre and 1 point on a share nine times in ten, but another choice of orbitals often changes a share by 10 to 60% of itself, and typically moves a centre by 0.1 eV, or by 0.3 for an early metal's d and 0.7 for a metal's p."}, "notes": ["Our DFT code projects the states on free atoms' orbitals, made orthogonal by Löwdin's method, and our own script averages over energy, so counts and shares are approximate.", "A shell's centre is the mean energy of the middle 80% of its filled states, over all its element's atoms, and its marks are the means around their 10% and 90% points. Its count includes its share of the bonds, so a formally empty shell has one too.", "Energies are from the valence-band top, and states are counted down to −12 eV, or −17 for Ba 5p and S 3p. A shell may have gaps between its marks, so its centre is a mean and needn't be a level. Weight in a distant band can pull a mark far out, and the centre too.", "The shares of the highest filled and the lowest empty state are means over any states that are degenerate with them. Those within 0.3 eV can differ, since a flatter band nearby can outweigh that state.", "The rest of the states lies in shells that aren't named, such as most elements' outer s, or in no orbital, as between the atoms. Most metals' empty p shells aren't projected on, so their neighbours' counts and shares take in part of that weight.", "The empty d shell of Ba is projected on for the shares, and not for the counts.", "The d shell of Ba is wide enough to take in part of the neighbours' states, so its weight in the filled states can be too high.", "These states are calculated without spin–orbit coupling, which would split Ba 5p.", "The remaining notes are on the crystal's structure and ground state.", "r²SCAN puts Cu's and Ag's filled d levels too high, so such a compound's gap is typically 0.6 to 1.1 eV too narrow, and can close."], "values": {"filled_shells": {"Ag 4d": {"electrons_per_atom": 9.8, "centre_eV": -3.93, "lower_mark_eV": -5.0, "upper_mark_eV": -2.0}, "Ba 5p": {"electrons_per_atom": 6.0, "centre_eV": -13.37, "lower_mark_eV": -14.2, "upper_mark_eV": -12.4}, "Cu 3d": {"electrons_per_atom": 9.7, "centre_eV": -2.03, "lower_mark_eV": -3.6, "upper_mark_eV": -1.0}, "S 3p": {"electrons_per_atom": 5.2, "centre_eV": -3.06, "lower_mark_eV": -5.1, "upper_mark_eV": -0.9}}, "shares_within_0.3_eV_of_the_valence_band_top_percent": {"Cu 3d": 45, "S 3p": 35, "Ag 4d": 7, "Ba 5d": 1, "the rest": 13}, "shares_within_0.3_eV_of_the_conduction_band_bottom_percent": {"Ba 5d": 80, "S 3p": 4, "Ag 4d": 1, "Cu 3d": 1, "the rest": 15}, "shares_of_the_highest_filled_state_percent": {"Cu 3d": 42, "S 3p": 39, "Ag 4d": 7, "the rest": 11}, "shares_of_the_lowest_empty_state_percent": {"Ba 5d": 93, "Ag 4d": 1, "the rest": 5}}, "structure": {"cell": {"a": 5.902, "b": 13.689, "c": 5.451}, "sites": [["Ag", "4a", 0.25, 0, 0], ["Ba", "4g", 0, 0.25, 0.2448], ["Cu", "4d", 0, 0, 0.5], ["S", "8m", 0, 0.1258, 0.741]], "relaxed_in": "r²SCAN", "starting_structure": "a calculated one from the Alexandria database"}, "ground_state": {"method": "r²SCAN", "program": "our DFT code", "energy_above_hull_meV_per_atom": 37, "magnetic_order": "none"}, "notes_on_the_results": {"notes": ["The highest energy at which Ba 5p holds most of the states is −13.03 eV, with no empty range between that and the next filled states."]}, "run_times": {"this_property": ["Our DFT code, r²SCAN single point with density of states, 2 runs (10 atoms, 5×5×5 k-mesh, 10×10×10 k-mesh for the density of states): 21 to 23 s each on 16 vCPUs (AMD EPYC).", "Of these, the runs added for the analysis of the shells (methods run: r²SCAN) used 6.1 vCPU-minutes.", "Of these, the runs added for the analysis of the band edges (methods run: r²SCAN) used 5.6 vCPU-minutes.", "A calculation may also rest on runs that weren't added for it."]}}